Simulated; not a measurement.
{"formula": "LiUCl5", "space_group": "C2/c", "property": "effective masses", "method": {"name": "r²SCAN+U without spin–orbit coupling or phonons, as the bare bands' conductivity masses, averaged over each edge's carriers at 300 K", "program": "The DFT code and BoltzTraP2 26.3.1"}, "notes": ["A carrier's mass is the harmonic mean over directions.", "The distance to the next band is the least at one k-point, among the states within 0.1 eV of the edge.", "A density-of-states mass is that of one band with both spins which would hold as many carriers.", "The moments are held in their order, which a real crystal may have lost at 300 K. Another order, even of nearly the same energy, can halve or double a heavy mass.", "Values are capped at 50 mₑ. A heavier mass is only rough, and the interpolation's noise can make it far too light.", "These masses can depend strongly on the U, and with the same U two codes differed by a quarter in one of our tests. Real carriers in such a crystal may hop as small polarons, which are left out.", "In reality an actinide's 5f bands are much changed by spin–orbit coupling and by correlation, which are left out, so the figures for any edge that is made of them are only a rough guide.", "Coordinates of k are in the reciprocal axes of the conventional cell.", "The remaining notes are on the crystal's structure and ground state.", "The ground state's moments on uranium are the spins alone, without the orbital moments that spin–orbit coupling brings. The real moments on uranium, and their order, may be quite different, or they may vanish.", "In our tests on UO₂, CeO₂ and CeF₃, the gap in r²SCAN+U was about 1 to 3 eV too narrow (against the measured gaps in Chen and Kaltsoyannis, J. Phys. Chem. C 126, 11426, 2022; Lukens et al., Chemical Science, 2023; and Itoh et al., Journal of Luminescence, 2009).", "With spin–orbit coupling a gap in r²SCAN+U is usually too narrow, so it needn't be nearer the real one than the gap without.", "r²SCAN+U can choose the wrong magnetic order, or give one to a crystal that really has none."], "caution": "Some of these results are doubtful; see the notes after them.", "structure": {"cell": {"a": 10.385, "b": 9.534, "c": 10.077, "beta": 118.48}, "sites": [["Li", "4e", 0, 0.1429, 0.25], ["U", "4c", 0.25, 0.25, 0], ["Cl", "4e", 0, 0.6675, 0.25], ["Cl", "8f", 0.1244, 0.2995, 0.1647], ["Cl", "8f", 0.1619, -0.0091, 0.9628]], "relaxed_in": "r²SCAN+U (U = 1 eV on uranium)", "starting_structure": "a calculated one from the Alexandria database"}, "values": {"electron_mass_mₑ": "over 50", "electron_masses_by_direction_mₑ": {"at 15° from c": "over 50", "at 15° from the normal to the bc plane": "over 50", "along b": "over 50"}, "electron_density_of_states_mass_mₑ": 21, "effective_density_of_conduction_states_at_300_K_per_cm3": 2.4e+21, "conduction_bottom_at": "zone-boundary point k = (0.5, 0.5, −0.5)", "distance_to_the_next_conduction_band_of_its_spin_eV": 0.0, "distance_to_the_conduction_bottom_of_the_other_spin_eV": 0.99, "hole_mass_mₑ": 6.2, "hole_masses_by_direction_mₑ": {"at 2° from [101]": 2.3, "along b": 43, "at 4° from [10−1]": "over 50"}, "hole_density_of_states_mass_mₑ": 5.5, "effective_density_of_valence_states_at_300_K_per_cm3": 3.2e+20, "valence_top_at": "Γ", "distance_to_the_next_valence_band_of_its_spin_eV": 0.01, "distance_to_the_valence_top_of_the_other_spin_eV": 1.3}, "ground_state": {"method": "r²SCAN+U", "program": "dft", "energy_above_hull_meV_per_atom": 34, "magnetic_order": "ferromagnetic", "kind_of_order_is_decided_in_this_method": false}, "notes_on_the_results": {"notes": ["The conduction band comes within 0.02 eV of its bottom at Γ too.", "Electrons, whose edge lies at the zone-boundary point k = (0.5, 0.5, −0.5): 110 mₑ at 15° from c, 190 at 15° from the normal to the bc plane and 200 along b, with a harmonic mean of 150. Their band comes within 0.02 eV of that edge at Γ, where the gap counts as direct. Their density-of-states mass, that of one band with both spins which would hold as many carriers as all their valleys do, is 20.8 mₑ. At the edge's own wavevector, the next band of its spin lies 0.03 eV higher. Among the states within 0.1 eV of the edge, that vertical distance falls to zero. The other spin's edge lies about 0.99 eV higher.", "Holes, whose edge lies at Γ: 2.27 mₑ at 2° from [101], 42.6 along b and 53 at 4° from [10−1], with a harmonic mean of 6.23. Their density-of-states mass, that of one band with both spins which would hold as many carriers as all their valleys do, is 5.49 mₑ. At the edge's own wavevector, the next band of its spin lies 0.14 eV lower. Among the states within 0.1 eV of the edge, that vertical distance falls to about 0.01 eV. The other spin's edge lies about 1.30 eV lower.", "The gap of these bands, 1.75 eV, is well under HSE06's, 3.21, so their edges may be other states than the real ones, or have other shapes.", "The remaining notes are on the crystal's structure and ground state.", "The magnetic order is undecided, since the lowest states are too close to rank with confidence."], "on_the_method": {"known_error": "We have no test on magnets or on bands as narrow as its electrons' and holes', whose masses depend strongly on the functional and the U, and whose real carriers often hop as small polarons."}}, "run_times": {"this_property": ["r²SCAN+U single point with band energies, 5 runs (14 atoms, 96 k-points, spin-polarised): from 51 s (bands at 320 k-points) to 3.2 min (bands at 255 k-points) on 16 vCPUs, summing to 9.0 min.", "BoltzTraP2, band interpolation and Boltzmann transport (14 atoms, 10 bands, 525 irreducible k-points): 6 s on 4 vCPUs (Intel Xeon).", "Together these used 2.4 vCPU-hours."]}}